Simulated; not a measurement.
{"film": "amorphous TeO₂", "guest": "Li", "charge": "+1", "method": "Plane-wave PAW DFT in our DFT code, at Γ, in fixed periodic cells with one added atom of the guest. Many starts were proposed by a learned potential, and r²SCAN found every structure here, with a cutoff of 330 eV, coarse grids and a held total spin. Energies are single points at those structures, with a free spin and the program's search for lower electronic states, in r²SCAN, r²SCAN+rVV10 and PBEsol at 570 eV, and in HSE06 and DD-PBE0 at 510 eV. (The cutoffs are smooth, and the program's warnings quote their upper ends, 10% higher.) Another method may prefer another site, spin or path than r²SCAN's. DD-PBE0 is PBE0 with 1/ε∞ of exact exchange, here 0.22. A full shell with a wide gap was tested for a magnetic state only in r²SCAN. There is no spin–orbit coupling, and no thermal or zero-point term. A cell's highest filled and lowest empty Kohn–Sham levels are given where they lie at the guest, shifted for its images, which can put them outside the gap.", "cells": "The film is modelled by 6 periodic cells, with no surface, which were chosen from 8 for a low energy and a wide gap. First the learned potential PET-MAD-S 1.6 quenched them from the melt at a median rate of about 50 K/ps, with springs to keep hot anions from pairing. r²SCAN, in an earlier build of our DFT code, then aged each by keeping whichever of over 100 local disturbances lowered it, and r²SCAN+rVV10 relaxed it to zero stress. This record uses 2 of them.", "check_against_measurements": "This film and charge haven't been checked. In the method's main check, which it missed, singly charged ions' barriers in SiO₂ and As₂Se₃ were about a quarter too low. Six looser comparisons were from 56% too low to 31% too high, and four disputed or doubtful measurements were missed by factors of 2 to 9.", "known_errors": "Cells' barriers scatter by a median 21% of their mean. A missed chain leaves a barrier too high, and a missed site too low. Searched twice as hard from another seed, 11 barriers under 2.8 eV moved by a mean of 7% (37% at worst). Higher ones are usually too high: 11 moved by a mean of 12% (39% at worst), mostly downwards. The RPA, at r²SCAN's structures, differed from 113 full shells' barriers by a mean of 4%, and VASP's r²SCAN from 14 barriers by 1%. In cells four times as large, 9 barriers at charge +1 moved by a mean of 1.4%, and 3 other saddles weren't found again. Real films have rarer and deeper traps, and other defects, than a few small cells do.", "film_alone": {"atoms_in_a_cell": {"O": 68, "Te": 34}, "density_g_per_cm3": 5.61, "r²SCAN_permittivity_at_Γ_as_a_median_of_three_cells": {"static": 24.56, "optical": 4.49}, "gap_at_Γ_eV": {"r²SCAN": 3.12, "r²SCAN+rVV10": 3.09, "PBEsol": 2.74, "HSE06": 3.91, "DD-PBE0": 4.42}}, "definitions": "A cell's barrier is the highest top on the lowest chain of hops found that takes the guest from its lowest site to a site at least 10 Å away, and counts from the lowest site. The search, in r²SCAN, pulled the guest from the low sites in many directions, ran elastic bands between some of them, converged the saddles that mattered, and relaxed to both sides of each. The other methods were run only at the first site and r²SCAN's one or two highest tops, so they can miss their own highest. It's that atom's own barrier, with no field and no other defect. The charge is the whole cell's, and the barrier has no correction for its images. The film's strain energy is that of its atoms as they stand, with the guest taken away, over the untouched film. Its lasting change compares the last site with the first, each emptied and relaxed. Two of the film's atoms count as bonded up to 0.33 Å over their covalent radii's sum, unless both are Si, Ge, B or P and they share two or more N, O or C neighbours. A bond is listed as broken or made only if their distance also changes by over 0.5 Å, and a metal's contacts with metals, Si or Ge aren't listed.", "this_charge's_mean_energy_over_the_stablest_at_mid-gap_eV": {"r²SCAN": 0.0, "HSE06": 0.0}, "mean_barrier_eV": {"r²SCAN": 1.0, "r²SCAN+rVV10": 1.01, "PBEsol": 0.84, "HSE06": 0.99, "DD-PBE0": 0.98}, "methods_spread_percent_of_r²SCAN's": 17, "methods_agree_on_the_cells'_order": true, "rates": {"about": "log₁₀ of the rate a second of such a move, from each method's mean barrier, with an assumed prefactor of 10¹³ a second, no field, and the film and the charge unchanged. An error of 0.2 eV is 1.5 powers of ten at 400 °C.", "100 °C": {"r²SCAN": -0.5, "r²SCAN+rVV10": -0.6, "PBEsol": 1.7, "HSE06": -0.4, "DD-PBE0": -0.2, "r²SCAN's_slowest_and_fastest_cells": [-1.7, 0.7]}, "400 °C": {"r²SCAN": 5.5, "r²SCAN+rVV10": 5.4, "PBEsol": 6.7, "HSE06": 5.6, "DD-PBE0": 5.7, "r²SCAN's_slowest_and_fastest_cells": [4.9, 6.2]}}, "by_cell": {"cell 1": {"search": "197 pulls and 20 bands met 67 sites and 8 converged saddles, in 4,505 force calls, of which the last 3,734 gained little or nothing.", "barrier_eV": {"r²SCAN": 1.08, "r²SCAN+rVV10": 1.08, "PBEsol": 0.85, "HSE06": 1.09, "DD-PBE0": 1.08, "RPA on r²SCAN's orbitals, at Γ only, with a screening cutoff of 400 eV": 1.14}, "r²SCAN": {"lowest_site": {"film's_bonds_changed": {"broken": {"Te–O": 1}, "made": {"Te–O": 1}}, "neighbours_Å": "O 1.83, O 1.91, O 1.94, O 2.07, Te 3.15", "guest's_Bader_charge_e": 0.9, "cell's_moment_μB": 0, "film's_strain_energy_eV": 0.67, "atoms_within_3.6_Å_of_the_guest_xyz": "O -1.58 -0.67 -0.64; O -0.35 1.84 0.35; O 1.56 0.07 1.16; O 0.48 0.64 -1.91; O 1.05 -1.81 -2.24; Te 0.14 2.56 -1.70; Te 1.04 2.63 1.37; Te -1.07 0.52 2.91; O 1.74 -2.59 0.66; Te -0.44 -0.75 -3.08; Te 2.63 -1.02 -1.57; O 1.70 2.87 -0.64; Te -2.99 -1.62 -0.01; Te 2.41 -1.32 2.02; O -0.58 -2.88 1.87"}, "highest_top": {"distance_from_the_lowest_site_Å": 5.1, "film's_bonds_changed_since_then": "none", "neighbours_Å": "O 1.81, O 1.94, O 2.42, Te 2.70", "guest's_Bader_charge_e": 0.91, "cell's_moment_μB": 0, "film's_strain_energy_eV": 0.81, "atoms_within_3.6_Å_of_the_guest_xyz": "O -0.64 0.60 -1.59; O -0.14 1.43 1.31; O 0.22 -2.41 0.01; O -2.34 0.18 1.04; O 2.36 -1.01 0.50; Te 0.99 -1.78 1.77; Te -1.88 1.97 -1.25; O -1.81 -2.05 -1.78; Te -0.60 -1.30 -3.01; Te -1.77 1.51 2.41; O 2.65 2.03 -0.60; Te 2.01 1.41 -2.52; Te 1.41 2.56 2.00"}, "hops": [{"top_eV": 0.89, "neighbours_at_the_top_Å": "O 1.79, O 1.82, O 1.86", "next_site_eV": 0.62, "neighbours_there_Å": "O 1.91, O 1.95, O 1.98, O 1.99, O 2.34", "guest_moves_Å": 3.8, "film's_largest_move_Å": 1.0, "lesser_sites_passed": 2}, {"top_eV": 1.08, "neighbours_at_the_top_Å": "O 1.81, O 1.94, O 2.42, Te 2.70", "next_site_eV": 0.71, "neighbours_there_Å": "O 1.97, O 1.99, O 2.03, O 2.06", "guest_moves_Å": 3.8, "film's_largest_move_Å": 0.5, "lesser_sites_passed": 1}, {"top_eV": 1.01, "neighbours_at_the_top_Å": "O 1.90, O 1.90, O 1.92, Te 2.81, Te 3.19", "next_site_eV": 0.55, "neighbours_there_Å": "O 1.88, O 2.07, O 2.09, O 2.13", "guest_moves_Å": 4.6, "film's_largest_move_Å": 0.4, "lesser_sites_passed": 2}, {"top_eV": 0.72, "neighbours_at_the_top_Å": "O 1.88, O 2.03, O 2.48, Te 3.15", "next_site_eV": 0.51, "neighbours_there_Å": "O 1.90, O 1.96, O 2.03, O 2.48, Te 3.11", "guest_moves_Å": 1.9, "film's_largest_move_Å": 0.4}], "film's_bonds_changed_at_the_end": "none", "lasting_change_in_the_film_eV": -0.01}}, "cell 2": {"search": "5 paths that a learned potential proposed, 402 pulls and 27 bands met 88 sites and 38 converged saddles, in 11,577 force calls, of which the last 3,777 gained little or nothing.", "barrier_eV": {"r²SCAN": 0.91, "r²SCAN+rVV10": 0.94, "PBEsol": 0.83, "HSE06": 0.88, "DD-PBE0": 0.87}, "r²SCAN": {"lowest_site": {"film's_bonds_changed": {"broken": {"Te–O": 4}, "made": {"Te–O": 3}}, "neighbours_Å": "O 1.86, O 1.93, O 1.95, O 1.99", "guest's_Bader_charge_e": 0.89, "cell's_moment_μB": 0, "film's_strain_energy_eV": 0.89, "atoms_within_3.6_Å_of_the_guest_xyz": "O 1.51 -0.03 1.09; O -0.38 -0.03 -1.89; O -1.27 1.30 0.70; O -0.94 -1.73 0.30; Te -2.73 0.58 -0.90; O 2.35 -0.40 -1.84; O 1.36 2.02 -1.79; Te 0.48 -2.91 -0.85; Te 2.69 1.34 0.82; Te -1.06 1.47 2.53; Te 1.00 0.31 -3.03; O 1.21 2.56 1.68; O 0.34 -1.68 2.83; Te -1.50 -2.18 2.04; O -2.01 -0.49 2.64; O -2.14 2.25 -1.61"}, "highest_top": {"distance_from_the_lowest_site_Å": 2.5, "film's_bonds_changed_since_then": {"broken": {"Te–O": 1}, "made": {"Te–O": 2}}, "neighbours_Å": "O 1.77, O 1.86, O 1.93, O 1.97", "guest's_Bader_charge_e": 0.89, "cell's_moment_μB": 0, "film's_strain_energy_eV": 1.46, "atoms_within_3.6_Å_of_the_guest_xyz": "O -0.28 -1.73 0.18; O 1.63 0.65 0.62; O -0.82 1.64 0.60; O -0.94 0.04 -1.73; Te 1.36 2.39 0.00; O 0.21 2.31 -1.59; O -1.63 -0.69 2.23; Te -1.71 1.90 -1.31; Te -0.16 -2.10 1.96; Te -1.78 -1.68 -1.71; O 1.91 -0.07 -2.69; O 2.24 -2.25 0.93; O -3.18 -0.67 -0.63; Te 3.29 -1.00 0.06"}, "hops": [{"top_eV": 0.21, "neighbours_at_the_top_Å": "O 1.90, O 1.94, O 1.96, O 2.39, O 2.43", "next_site_eV": 0.07, "neighbours_there_Å": "O 1.89, O 1.95, O 2.01, O 2.02, O 2.19", "guest_moves_Å": 2.1, "film's_largest_move_Å": 0.7, "lesser_sites_passed": 2}, {"top_eV": 0.91, "neighbours_at_the_top_Å": "O 1.77, O 1.86, O 1.93, O 1.97", "next_site_eV": 0.28, "neighbours_there_Å": "O 1.80, O 1.94, O 1.96, O 2.09, O 2.50", "guest_moves_Å": 3.6, "film's_largest_move_Å": 0.6, "lesser_sites_passed": 1}, {"top_eV": 0.64, "neighbours_at_the_top_Å": "O 1.93, O 1.95, O 1.96, Te 3.07", "next_site_eV": 0.31, "neighbours_there_Å": "O 1.87, O 1.88, O 1.91, O 2.00, Te 3.18", "guest_moves_Å": 4.9, "film's_largest_move_Å": 1.1, "lesser_sites_passed": 5}, {"top_eV": 0.63, "neighbours_at_the_top_Å": "O 1.88, O 1.97, O 2.40, Te 2.79", "next_site_eV": 0.27, "neighbours_there_Å": "O 1.92, O 1.94, O 1.99, O 2.03, Te 2.84", "guest_moves_Å": 2.0, "film's_largest_move_Å": 0.3}, {"top_eV": 0.58, "neighbours_at_the_top_Å": "O 1.93, O 1.96, O 2.08", "next_site_eV": 0.3, "neighbours_there_Å": "O 1.85, O 1.94, O 2.01, O 2.31", "guest_moves_Å": 3.6, "film's_largest_move_Å": 0.4}], "film's_bonds_changed_at_the_end": {"broken": {"Te–O": 2}, "made": {"Te–O": 3}}, "lasting_change_in_the_film_eV": -0.16}}}, "run_times": ["further relaxations at one charge, in r²SCAN at the searches' cutoff, in our DFT code, 2 runs (103 atoms): 1,006 to 1,559 s each on 8 vCPUs (AMD EPYC).", "a stretch of the search for hops, in r²SCAN at the searches' cutoff, in our DFT code, 6 runs (103 atoms): 1,503 to 7,797 s each on 16 vCPUs (AMD EPYC, AMD EPYC 9755, Intel Xeon).", "bands that could complete a lower chain, in r²SCAN at the searches' cutoff, in our DFT code, 2 runs (103 atoms): 32 to 36 s each on one H100.", "single points in r²SCAN, with the search for lower states, in our DFT code, 8 runs (102 to 103 atoms): 104 to 351 s each on 8 vCPUs (AMD EPYC, AMD EPYC 9755).", "single points in r²SCAN, then r²SCAN+rVV10, then PBEsol, with the search for lower states, in our DFT code, 5 runs (103 atoms): 83 to 282 s each on 8 vCPUs (AMD EPYC, AMD EPYC 9755, Intel Xeon).", "single points in HSE06, then DD-PBE0, with the search for lower states, in our DFT code, 5 runs (103 atoms): 14 to 22 s each on one H100.", "relaxations of the film with the guest taken out, in r²SCAN at the searches' cutoff, in our DFT code, 2 runs (102 atoms): 258 to 292 s each on 4 vCPUs (AMD EPYC 9755).", "single point with r²SCAN, then the RPA, in our DFT code, 3 runs (103 atoms): 46 to 53 s each on one H100.", "searches for saddles and their ends with a learned potential, and not DFT, 2 runs (103 atoms): 336 to 380 s each on one shared H100.", "saddles from proposed paths, in r²SCAN at the searches' cutoff, in our DFT code (103 atoms): 2,297 s on 8 vCPUs (AMD EPYC 9755)."]}